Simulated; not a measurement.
{"formula": "Ag7PS6", "space_group": "P2_13", "property": "point defect", "of": {"defect": "F on S's site", "site": ["S", "12b", 0.1065, 0.6219, 0.1153]}, "method": {"name": "r²SCAN supercell at one k-point, searched from several starting structures in PBEsol, corrected for its size, and set against HSE06's band edges", "program": "VASP 6.6.1, with our DFT code for the band edges and the permittivity, and pydefect 0.10.1 for the correction"}, "notes": ["Only the nearest neighbours are listed, so longer bonds may be left out.", "The remaining notes are on the crystal's structure and ground state.", "r²SCAN puts Cu's and Ag's filled d levels too high, so such a compound's gap is typically 0.6 to 1.1 eV too narrow, and can close."], "values": {"host_band_gap_eV": 1.97, "stable_charges": [1, -1], "transition_levels": [{"charges": "+1/-1", "above_valence_band_eV": 1.4, "below_conduction_band_eV": 0.57}], "formation_energy_with_fermi_level_at_valence_band_top_eV": {"+1": -0.17, "-1": 2.62}, "formation_energy_with_fermi_level_in_mid_gap_eV": 0.81, "growth_for_these_energies": {"favours_the_defect": "most", "chemical_potentials_from_elements_at_0_K_eV": {"F": -3.19, "S": -0.38}, "in_equilibrium_with": ["elemental Ag", "solid Ag₂S from the Materials Project", "solid PF₅ from the Materials Project"]}}, "structure": {"cell": {"a": 10.433}, "sites": [["Ag", "4a", 0.0983, 0.0983, 0.0983], ["Ag", "12b", 0.016, 0.3499, 0.3226], ["Ag", "12b", 0.0265, 0.762, 0.7608], ["P", "4a", 0.4982, 0.4982, 0.4982], ["S", "4a", 0.2317, 0.2317, 0.2317], ["S", "4a", 0.6132, 0.6132, 0.6132], ["S", "4a", 0.9655, 0.9655, 0.9655], ["S", "12b", 0.1065, 0.6219, 0.1153]], "relaxed_in": "r²SCAN", "starting_structure": "a calculated one from the Materials Project"}, "ground_state": {"method": "r²SCAN", "program": "our DFT code", "energy_above_hull_meV_per_atom": 0, "magnetic_order": "none"}, "notes_on_the_results": {"notes": ["Charges from +1 to −1 were calculated, in a supercell of 56 atoms whose images lie 10.4 Å apart. There, at one mean-value k-point, away from Γ, VASP relaxed 13 defect structures with PBEsol, and then, with r²SCAN, the best at each charge that the defect held. A relaxation stops, often at its first step in the second functional, once it is predicted to gain under 4 meV more in the first or 8 meV in the second, and that gain is counted. One that runs out of steps may have up to 50 meV left. The size correction (after Kumagai and Oba) uses a static permittivity of 15.8. Of three sites it is on the one that is lowest at a charge of +1, by 0.45 and 1.05 eV in PBEsol. Its other charges were started only there, and on another site its levels may differ. Of the four sites that S has, only three were calculated.", "Aligned by the mean electrostatic potential, HSE06's valence-band top lies 0.50 eV below r²SCAN's, and its conduction-band bottom 0.14 eV above r²SCAN's, whose gap is 1.33 eV with the supercell's settings. Unless it is said below, a deep level stays put while those edges move, so its depth changes by that edge's shift.", "The level (+1/−1) takes more than one electron at once (negative U), and there the charge 0 lies 0.55 eV higher by a hydrogen-like estimate.", "At a charge of +1, it has 1 P at 1.59 Å, where S had 1 P at 2.06 Å and 3 Ag at 2.51 to 2.78 Å (of which 3 Ag are now 3.04 to 3.39 Å away), and lies 0.7 Å off the site. At a charge of −1, it has 3 Ag at 2.29 to 2.43 Å, where S had 1 P at 2.06 Å and 3 Ag at 2.51 to 2.78 Å (of which 1 P is now 3.18 Å away), and lies 1.2 Å off the site.", "F₂ is taken as no richer than at 1000 K and 1 bar, and all else is at 0 K. With the Fermi level less than 0.17 eV above the valence-band top its energy is below zero, so it would form until it had pushed the Fermi level back."], "on_the_method": {"known_error": "Twenty donors' levels were 0.15 eV from measured ones on average, but the seven deeper than 0.1 eV were 0.4 off and the worst 1.4; formation energies were 0.5 eV off for Schottky and Frenkel pairs, nearly all in halides, and a like calculation of neutral oxygen vacancies was 0.8 eV off."}}, "run_times": {"this_property": ["Our DFT code, r²SCAN single point (56 atoms, 3×3×3 k-mesh): 22 s on 16 vCPUs (AMD EPYC).", "Our DFT code, HSE06 single point with band energies (56 atoms, 4 k-points, bands at 2 k-points): 5.5 min on 32 vCPUs (AMD EPYC).", "Our DFT code, r²SCAN single point with band energies (56 atoms, 3×3×3 k-mesh, bands at 4 k-points): 27 s on 16 vCPUs (AMD EPYC).", "Our DFT code, r²SCAN DFPT Γ-point phonons, permittivity and Born charges with their ground state (56 atoms, 3×3×3 k-mesh, further k-points of its own for the field's response): 13 min on 16 vCPUs (AMD EPYC).", "Our DFT code, r²SCAN DFPT Γ-point phonons with their ground state (56 atoms, 5×5×5 k-mesh): 32 min on 16 vCPUs (AMD EPYC).", "pydefect, finite-size charge corrections, 15 runs: 2 to 3 s each on 4 vCPUs, summing to 35 s.", "Its runs, timed or not, include those on the perfect crystal, and any on an element, but not those behind its hull of competing phases."]}}